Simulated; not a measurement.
{"formula": "Y3RhIr2Sn3", "space_group": "P-62m", "property": "electric field gradients and quadrupole couplings", "method": {"name": "r²SCAN", "program": "dft", "known_error": "These runs use's own PAW data, which differ from the ground state's."}, "notes": ["The gradients are for atoms at rest. Vzz is the tensor's principal value of largest size. A coupling is the size of eQVzz/h, for the isotope's tabulated quadrupole moment Q (Stone, IAEA, INDC(NDS)-0833, 2021).", "Spin–orbit coupling is left out, which can move the gradients at and beside Ir and Sn. In our tests it moved some heavy elements' by next to nothing, and Bi's in Bi₂Se₃ by over half."], "caution": "Some of these results are doubtful; see the notes after them.", "structure": {"cell": {"a": 7.536, "c": 3.838}, "sites": [["Y", "3f", 0.4073, 0, 0], ["Rh", "1a", 0, 0, 0], ["Ir", "2d", "1/3", "2/3", 0.5], ["Sn", "3g", 0.7392, 0, 0.5]], "relaxed_in": "r²SCAN", "starting_structure": "a calculated one from the Open Quantum Materials Database"}, "values": {"sites": {"Y": {"Vzz_1e21_V_per_m2": 4.17, "asymmetry": 0.71}, "Rh": {"Vzz_1e21_V_per_m2": 8.03, "asymmetry": 0.0}, "Ir": {"Vzz_1e21_V_per_m2": 44.8, "asymmetry": 0.0, "Vzz_axis": "along c", "isotope": "191Ir", "quadrupole_coupling_size_MHz": 883, "highest_NQR_line_MHz": 442}, "Sn": {"Vzz_1e21_V_per_m2": -5.84, "asymmetry": 0.55}}}, "ground_state": {"method": "r²SCAN", "program": "dft", "energy_above_hull_meV_per_atom": 0, "magnetic_order": "none"}, "notes_on_the_results": {"notes": ["By Löwdin's projections in the DFT code, Ir's d orbitals hold 8.21 electrons, and dxy + dx²−y² − (dxz + dyz)/2 − dz² is −0.04, with z along the axis of Vzz. These counts move charge from anions to cations, so they compare only between sites with like neighbours, and to about 0.03 electron. A positive imbalance makes Vzz more positive, but uneven p orbitals, which aren't counted, often outweigh it.", "The gradient at Ir is less sure than the known error says.", "At Y, Rh and Sn, a coarser mesh of k-points may change the gradient by up to a quarter, or by 0.04 × 10²¹ V/m² where it is small."]}, "run_times": {"this_property": ["r²SCAN single point with electric field gradients (9 atoms, 2,541 k-points): 75 s on 4 vCPUs (Intel Xeon).", "r²SCAN single point with electric field gradients on a coarser k-mesh as a check (9 atoms, 1,377 k-points): 92 s on 4 vCPUs (Intel Xeon).", "r²SCAN single point (9 atoms, 637 k-points): 40 s on 4 vCPUs (AMD EPYC).", "Together these used 14 vCPU-minutes."]}}